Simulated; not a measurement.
{"reaction": "[GaCl₄]⁻ + Cl⁻ ⇌ [GaCl₅]²⁻", "what": "Binding of Cl⁻, to give Ga(III) with 5 × chloride, at a net charge of −2", "ligand": {"name": "chloride", "as_a_neutral_molecule": "HCl", "SMILES_without_its_movable_protons,_and_with_its_donors_numbered": "[Cl-:1]"}, "about": "An equilibrium in water at 25 °C and infinite dilution, of the sort that decides what wet etches, cleans and polishes dissolve and keep in solution. A complex here has one central atom, and is given in its lowest form found, with whatever number of bound waters that has. Ions and ligands are crossed to fill series, so many of these species would really precipitate, polymerise or react further, or form too slowly to be seen, and none of that is considered.", "series": ["Binding of Cl⁻, to give M(III) with 5 × chloride, at a net charge of −2", "Binding of L, with a charge of −1, to give Ga(III) with 5 × L, at a net charge of −2", "Binding of Cl⁻, to give Ga(III) with n × chloride, at a net charge of +3 − n"], "method": {"solvent": "There are two models of the water, both inside a continuum. The fuller one gives each solute 12 explicit outer waters, beyond any that are bound to its centre. The other has no outer waters. The continuum has no hydrogen bonds, and hydrates small or highly charged ions too weakly, so without outer waters a reaction that neutralises charge is often too favourable by many powers of ten.", "structures": "The learned potential OrbMol-v2, with a cheap continuum and corrections from DFT, searched the number of bound waters, the donors, the protons' places, the shape and the conformation. The lowest forms were then relaxed in B3LYP-D4 by PySCF, in C-PCM water with SMD's radii, with def2-SVP on H to F, def2-TZVP on heavier atoms (less the main groups' f functions), and diffuse functions on N, chalcogens and halogens. They were ranked by their free energy in ωB97M-V, the main method, less 8 kJ/mol for each bound water, which is our estimate of its gain from outer waters. The lowest was given outer waters, as were any close second and any likely form with one or two more bound waters, which may last only among outer ones. The lowest of those was then taken, by that method and the potential's vibrations, or by DFT's own where those were in doubt. It's used in every method. The model with no outer waters uses the form from which that cluster was begun, which needn't be its own lowest. Except under its clusters, a species is described below as it is with no outer waters.", "outer_waters": "The learned potential searched about 250 arrangements of the outer waters on that form, and B3LYP-D4 relaxed the whole of the likeliest cluster in which the solute keeps its protons and ligands. Its vibrations are from one-sided differences of DFT's forces, less the potential's estimate of their anharmonic error. A solute X has the chemical potential of X(H₂O)₁₂, less that of (H₂O)₁₂ at a twelfth of the liquid's concentration. One minimum so stands for the liquid's many arrangements. Bound waters may come off as it relaxes, which leaves more than 12 outer ones, and those further ones are subtracted at water's own chemical potential. The solute's conformation isn't searched again among the waters, so it may keep an inner hydrogen bond that they would really open. A free ligand, or an ion with only water's ligands, usually has the mean of two or three independent searches. Any CCSD(T) value with outer waters is ωB97M-V's, plus what CCSD(T) changes in the reaction without them, in which each proton is for this counted as H₃O⁺ less H₂O. There is none if a species has another form among the waters.", "free_energies": "All methods share the terms for nuclear motion: a rigid rotor with B3LYP-D4's unscaled harmonic vibrations, from differences of its forces, with Grimme's free-rotor entropy for modes under about 100 cm⁻¹. Small imaginary wavenumbers, which waters' nearly free turns often give, count as real. The terms include the spin's multiplicity and the symmetry number, which for a complex and its clusters is that of its donors on the nearest ideal polyhedron, halved if it's chiral and its ligand isn't. A linear complex has the whole molecule's, if that is larger. Other forms, conformers and orbital degeneracy aren't counted. Solutes are at 1 mol/L, and water is the pure liquid.", "energies": "Final energies are single points by PySCF, in the def2-TZVPD basis with density fitting, in SMD's continuum of water at 25 °C, with SMD18's radii for Br and I and at least 2 Å for each metal. Elements past Kr have def2's scalar-relativistic core potentials, and there is no other relativity, no spin–orbit coupling and no counterpoise correction. The second continuum is C-PCM, with 1.2 times the van der Waals radii (1.32 Å for H, and at least 2.4 Å for metals) and no surface tensions. The values in a vacuum are on the same structures. There most ions with two or more negative charges don't bind their last electrons, which only the basis holds in. CCSD(T) is a composite estimate of its basis limit in a vacuum, with ωB97M-V's solvation energy added: Hartree–Fock in quadruple zeta, MP2's correlation extrapolated from triple and quadruple zeta (both by PySCF), and Psi4's DLPNO-CCSD(T) less its local MP2 in triple zeta, with its normal cut-offs, but for a tight one on pairs and looser ones on triples. The bases are jun-cc-pV(n+d)Z for H, B to F and Al to Cl, cc-pwCVnZ for the d block, and aug-cc-pwCVnZ less its highest diffuse shell for the heavier p block, with core potentials from Cu on. The d block's outer cores and the heavier p block's d shells are correlated, and other cores are frozen. On 14 small reactions of ours, the local approximation was 0.014 eV (0.6% of their mean size) from canonical CCSD(T) on average, and at most 0.04 eV (3%), and bound every complex a little too weakly.", "water": "With outer waters, a water molecule's chemical potential is the step from (H₂O)₁₂ to (H₂O)₁₃, by the means of about 16 searches of each. Without them, it's that of one molecule in the continuum, at 55.34 mol/L.", "properties": "Charges, spins and Wiberg's bond orders are of ωB97M-V's orbitals in SMD, in intrinsic atomic orbitals that are built on the free atoms' Hartree–Fock orbitals. The frontier levels are that calculation's too, where the lowest empty one is often a diffuse state, and the dipole is about the centre of mass.", "tests": "Of 464 species that were searched again with twice the starts, 13 came out over 14 kJ/mol lower with outer waters, which is 2.5 powers of ten in a constant, and 13 as much higher. The largest fall was 25 kJ/mol. Of 925 searches of outer waters on ions that had several, 1 ended over 25 kJ/mol above their middle one, or the lower of two. Such a stray is left out, but wouldn't be noticed in a complex with a ligand, which nearly always has only one. In 189 reactions with no outer waters, ωB97M-V/def2-QZVPPD was 2.9 kJ/mol from the main method on average (4.2% of their free energies' mean size). In 189 reactions with no outer waters, ωB97M-V by Psi4 was 0.9 kJ/mol from the main method on average (1.3% of their free energies' mean size).", "runs": "The runs below include those on rival forms, whose warnings needn't apply to the forms that are used."}, "doubts": ["Some of these results are doubtful; see the notes after them."], "results": [{"model": "with 12 outer waters", "equation": "[GaCl₄]⁻ + Cl⁻ ⇌ [GaCl₅]²⁻", "known_error": "Against 553 binding constants that were measured, or follow from measured constants, ωB97M-V's values with 12 outer waters were 2.5 powers of ten off on average (50% of their mean size), with a mean error of +1.8. The other methods' average misses were: PBE0-D3(BJ) 3.3, r²SCAN-D4 2.9, CCSD(T) 2.5 (on 131). Between like-charged cases that differ only in the ion or the ligand, the 2741 changes were off by 67% of their measured mean size, and 92% of the 1754 of a power of ten or more had the right sign. Within one oxidation state, the 2708 changes were off by 67% of their measured mean size, and 92% of the 1736 of a power of ten or more had the right sign. The check of ωB97M-V, whose marks were 2 powers of ten, 50% and 85%, was missed. For the 270 with a ligand that we class, like this one, as binding by one donor, the mean error was +0.3, with a standard deviation of 1.9. For the 12 with this case's charges, the mean error was −0.8, with a standard deviation of 2.0. For the 7 with this ion, the mean error was +3.3, with a standard deviation of 3.2. For the 39 with this ligand, the mean error was −1.0, with a standard deviation of 2.0.", "scatter": "Independent searches of one solute's outer waters scatter by about 6 kJ/mol, which here is a standard deviation of about 1.5 in the value.", "log₁₀ K of binding": {"ωB97M-V": -5.4, "PBE0-D3(BJ)": -6.8, "r²SCAN-D4": -6.2, "CCSD(T)": -7.1}, "agreement": "The 4 methods agree in sign, and span 1.7, or 31% of ωB97M-V's value. They share the structures and the model of the water, whose errors aren't in that spread."}, {"model": "with no outer waters", "equation": "[GaCl₄]⁻ + Cl⁻ ⇌ [GaCl₅]²⁻", "known_error": "Against 553 binding constants that were measured, or follow from measured constants, ωB97M-V's values with no outer waters were 9.3 powers of ten off on average (185% of their mean size), with a mean error of +9.3. The other methods' average misses were: PBE0-D3(BJ) 10.0, r²SCAN-D4 10.1, LC-ωPBE-D3(BJ) 10.4, CCSD(T) 9.1 (on 188). Between like-charged cases that differ only in the ion or the ligand, the 2741 changes were off by 121% of their measured mean size, and 93% of the 1754 of a power of ten or more had the right sign. Within one oxidation state, the 2708 changes were off by 120% of their measured mean size, and 93% of the 1736 of a power of ten or more had the right sign. The check of ωB97M-V, whose marks were 2 powers of ten, 50% and 85%, was missed. For the 270 with a ligand that we class, like this one, as binding by one donor, the mean error was +6.9, with a standard deviation of 5.1. For the 12 with this case's charges, the mean error was +3.5, with a standard deviation of 5.4. For the 7 with this ion, the mean error was +16.2, with a standard deviation of 8.6. For the 39 with this ligand, the mean error was +8.3, with a standard deviation of 4.2.", "log₁₀ K of binding": {"ωB97M-V": -7.3, "PBE0-D3(BJ)": -7.7, "r²SCAN-D4": -7.3, "LC-ωPBE-D3(BJ)": -8.9, "CCSD(T)": -9.0}, "agreement": "The 5 methods agree in sign, and span 1.7, or 23% of ωB97M-V's value. They share the structures and the model of the water, whose errors aren't in that spread.", "in_another_continuum": {"ωB97M-V in C-PCM": -6.8}}], "free_energy's_parts_kJ_per_mol": {"ωB97M-V energy in a vacuum": 260.3, "ωB97M-V SMD solvation": -242.2, "B3LYP-D4 nuclear motion, with spin and symmetry": 23.5, "total with no outer waters": 41.6, "ωB97M-V change to the model with outer waters": -11.0, "total with 12 outer waters": 30.6}, "species": [{"species": "[GaCl₄]⁻", "spin": "singlet", "coordination_number": 4, "shape": "tetrahedral", "bonds_to_the_centre": [{"donor": "Cl", "B3LYP-D4_lengths_Å": [2.219, 2.219, 2.219, 2.219], "ωB97M-V_bond_orders": [0.79, 0.79, 0.79, 0.79]}], "ωB97M-V_charges_e": {"Ga": 0.76, "Cl, on average": -0.44}, "ωB97M-V_levels_eV": {"highest filled": -10.611, "lowest empty": 0.405}, "ωB97M-V_dipole_D": 0.01, "ωB97M-V_SMD_solvation_energy_kJ_per_mol": -173.4, "CCSD_T1_diagnostic": 0.0101, "B3LYP-D4_zero_point_energy_kJ_per_mol": 11.9, "B3LYP-D4_symmetric_stretch_of_the_bonds_to_the_centre_cm⁻¹": 325, "symmetry_number": 12, "searched": {"relaxations by the learned potential": 352, "constitutions ranked by DFT": 5, "forms that DFT began to relax": 3}, "its_clusters_with_outer_waters": [{"hydrogen_bonds_given_to_the_outer_waters": 0, "hydrogen_bonds_taken_from_them": 4, "ωB97M-V_charge_on_them_e": -0.14, "B3LYP-D4_bonds_to_the_centre_Å": {"Cl": [2.204, 2.219, 2.225, 2.232]}, "ωB97M-V_chemical_potential_less_that_with_no_outer_waters_kJ_per_mol": 36.7}]}, {"species": "Cl⁻", "spin": "singlet", "ωB97M-V_most_negative_donor's_charge_e": -1.0, "ωB97M-V_levels_eV": {"highest filled": -8.9, "lowest empty": 2.17}, "ωB97M-V_dipole_D": 0.0, "ωB97M-V_SMD_solvation_energy_kJ_per_mol": -269.7, "CCSD_T1_diagnostic": 0.0066, "B3LYP-D4_zero_point_energy_kJ_per_mol": 0.0, "symmetry_number": 1, "its_clusters_with_outer_waters": [{"hydrogen_bonds_given_to_the_outer_waters": 0, "hydrogen_bonds_taken_from_them": 4, "ωB97M-V_charge_on_them_e": -0.25, "ωB97M-V_chemical_potential_less_that_with_no_outer_waters_kJ_per_mol": -32.2}, {"hydrogen_bonds_given_to_the_outer_waters": 0, "hydrogen_bonds_taken_from_them": 4, "ωB97M-V_charge_on_them_e": -0.27, "ωB97M-V_chemical_potential_less_that_with_no_outer_waters_kJ_per_mol": -30.5}, {"hydrogen_bonds_given_to_the_outer_waters": 0, "hydrogen_bonds_taken_from_them": 4, "ωB97M-V_charge_on_them_e": -0.26, "ωB97M-V_chemical_potential_less_that_with_no_outer_waters_kJ_per_mol": -31.9}]}, {"species": "[GaCl₅]²⁻", "spin": "singlet", "coordination_number": 5, "shape": "trigonal bipyramidal", "bonds_to_the_centre": [{"donor": "Cl", "B3LYP-D4_lengths_Å": [2.284, 2.284, 2.285, 2.446, 2.447], "ωB97M-V_bond_orders": [0.71, 0.71, 0.71, 0.55, 0.55]}], "ωB97M-V_charges_e": {"Ga": 0.67, "Cl, on average": -0.53}, "ωB97M-V_levels_eV": {"highest filled": -9.205, "lowest empty": 0.462}, "ωB97M-V_dipole_D": 0.01, "ωB97M-V_SMD_solvation_energy_kJ_per_mol": -685.3, "CCSD_T1_diagnostic": 0.0103, "B3LYP-D4_zero_point_energy_kJ_per_mol": 13.0, "B3LYP-D4_symmetric_stretch_of_the_bonds_to_the_centre_cm⁻¹": 284, "symmetry_number": 6, "searched": {"relaxations by the learned potential": 352, "constitutions ranked by DFT": 4, "forms that DFT began to relax": 4}, "other_forms": [{"form": "[GaCl₅(H₂O)]²⁻", "spin": "singlet", "shape": "octahedral", "donors": {"Cl": 5, "H₂O": 1}, "free_energy_above_it_with_no_outer_waters_kJ_per_mol": {"ωB97M-V": 23.4, "PBE0-D3(BJ)": 28.6, "r²SCAN-D4": 21.9, "LC-ωPBE-D3(BJ)": 30.8}}], "B3LYP-D4_harmonic_wavenumbers_cm⁻¹": "57 63 145 151 155 157 159 161 213 284 311 311", "B3LYP-D4_atoms_Å": "Ga 0.000 0.000 0.000; Cl 0.581 1.192 -2.056; Cl -0.592 -1.192 2.053; Cl -1.720 1.462 0.355; Cl 2.072 0.447 0.851; Cl -0.336 -1.911 -1.205", "its_clusters_with_outer_waters": [{"hydrogen_bonds_given_to_the_outer_waters": 0, "hydrogen_bonds_taken_from_them": 8, "ωB97M-V_charge_on_them_e": -0.38, "B3LYP-D4_bonds_to_the_centre_Å": {"Cl": [2.248, 2.25, 2.257, 2.431, 2.558]}, "ωB97M-V_chemical_potential_less_that_with_no_outer_waters_kJ_per_mol": -5.9}], "the_first_cluster's_B3LYP-D4_atoms_Å": "Ga 0.000 0.000 0.000; Cl 0.906 -0.221 -2.382; Cl -0.902 0.154 2.252; Cl -1.286 1.715 -0.679; Cl 2.100 0.364 0.721; Cl -0.765 -2.112 -0.219; O -1.688 -0.336 -6.248; H -1.425 0.337 -5.571; H -0.899 -0.466 -6.795; O 0.605 4.336 -1.285; H 1.500 3.944 -1.133; H -0.002 3.640 -0.974; O -1.129 1.434 -4.226; H -0.571 0.911 -3.613; H -2.032 1.421 -3.817; O 3.052 3.061 -1.027; H 2.820 2.272 -0.505; H 3.034 2.745 -1.964; O 0.453 3.745 -4.032; H -0.190 3.002 -4.098; H 0.432 4.017 -3.085; O 2.708 2.173 -3.629; H 1.953 2.767 -3.867; H 2.263 1.354 -3.336; O -2.212 -2.514 -4.605; H -2.029 -1.768 -5.225; H -1.322 -2.785 -4.279; O -3.654 1.160 -3.203; H -3.529 0.253 -2.821; H -3.800 1.734 -2.437; O -3.249 -1.397 -2.341; H -2.533 -1.511 -1.692; H -2.898 -1.818 -3.169; O 0.291 -3.146 -3.557; H 0.956 -3.257 -4.254; H 0.518 -2.290 -3.134; O 0.492 -2.620 3.151; H 0.056 -1.777 2.912; H 0.455 -3.139 2.333; O -3.925 -0.397 1.097; H -3.812 -0.571 0.150; H -3.017 -0.247 1.426"}], "notes_on_the_results": {"doubts": ["[GaCl₅]²⁻: Other clusters with outer waters were dropped as DFT relaxed them (in 4 attempts, a ligand came off the centre), so any that lasted may be untypical."]}, "run_times": ["a search by a learned potential (OrbMol-v2, with a cheap continuum), with single points by B3LYP-D4 in C-PCM water in PySCF, 3 runs (3 to 11 atoms): 18 to 72 s each on 8 vCPUs (AMD EPYC).", "relaxation of the likeliest forms by B3LYP-D4 in C-PCM water, in PySCF, 2 runs (3 to 5 atoms): 17 to 31 s each on 4 vCPUs (AMD EPYC, Intel Xeon).", "a search by a learned potential (OrbMol-v2, with a cheap continuum), with single points and forces by B3LYP-D4 in C-PCM water in PySCF, 2 runs (9 to 11 atoms): 80 to 98 s each on 8 vCPUs (AMD EPYC, Intel Xeon).", "relaxation of the likeliest forms by B3LYP-D4 in C-PCM water, in PySCF, 3 runs (6 to 9 atoms): 45 to 143 s each on 8 vCPUs (AMD EPYC).", "vibrations by B3LYP-D4 in C-PCM water, in PySCF, 3 runs (3 to 6 atoms): 5 to 167 s each on 4 vCPUs (AMD EPYC, Intel Xeon).", "def2-TZVPD single points in PySCF, in four functionals in SMD water, and in ωB97M-V also in C-PCM and a vacuum, 5 runs (1 to 9 atoms): 9 to 253 s each on 4 vCPUs (AMD EPYC).", "a search for forms with more bound waters by a learned potential (OrbMol-v2, with a cheap continuum), with single points by B3LYP-D4 in C-PCM water in PySCF, 2 runs (9 to 11 atoms): 31 to 38 s each on 8 vCPUs (AMD EPYC).", "a search of outer waters by a learned potential (OrbMol-v2, with a cheap continuum), 5 runs (37 to 42 atoms): 419 to 623 s each on 32 vCPUs (AMD EPYC).", "relaxation with outer waters by B3LYP-D4 in C-PCM water, in PySCF, 5 runs (37 to 42 atoms): 310 to 1,240 s each on 16 vCPUs (AMD EPYC, Intel Xeon).", "vibrations with outer waters by B3LYP-D4 in C-PCM water, in PySCF, 6 runs (37 to 42 atoms): 642 to 1,603 s each on 32 vCPUs (AMD EPYC).", "def2-TZVPD single points in PySCF, in three functionals in SMD water, 2 runs (41 to 42 atoms): 633 to 644 s each on 16 vCPUs (AMD EPYC).", "single point by B3LYP-D4 in C-PCM water, in PySCF (1 atoms): 11 s on 4 vCPUs (AMD EPYC).", "def2-TZVPD single points in PySCF, in three functionals in SMD water, 3 runs (37 atoms): 535 to 639 s each on 8 vCPUs (AMD EPYC, Intel Xeon).", "vibrations by B3LYP-D4 in C-PCM water, in PySCF (9 atoms): 139 s on 16 vCPUs (Intel Xeon)."]}